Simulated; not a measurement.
{"subject": "Diffusion of one W adatom at a close-packed step of Cu(100)", "series": ["Adatoms at a close-packed step of Cu(100), in which the adatom changes", "W adatoms at a close-packed step of metals' fcc (100) faces, in which the substrate's metal changes"], "substrate": "The cell has Cu₈₀ and one adatom, in 10.07 × 11.54 Å at 84°, and is 22.9 Å high. It was cut from the fcc crystal (a = 3.561 Å in r²SCAN+rVV10), with close-packed rows along x, and its lowest 40 atoms are held. The slab is the vicinal (9 1 1) face, whose straight steps have no kinks and lie only four or five rows apart. The clean slab was relaxed in each semilocal method, also from one random shake, which found nothing lower by over 0.02 eV. No other reconstruction was tried, whatever the real face does.", "method": {"r²SCAN+rVV10": "Plane-wave PAW in the DFT code, with a cutoff of 450 eV (the middle of a smooth one), 3 × 3 k-points centred on Γ, Gaussian smearing of 0.15 eV extrapolated to zero, and a dipole correction. Spin is collinear, with a free moment. Each site and saddle is converged to 0.03 eV/Å on DFT's own forces, and each saddle's DFT curvature along its path is negative or nearly zero, unless a doubt says otherwise. Forces had an SCF tolerance of 1e-6 eV an atom, which is looser than the default. Each energy had the default, and the program's search for lower electronic states.", "PBEsol": "Converged in the same way at its own lattice constant (+0.1%), with a cutoff of 420 eV. Its points began at r²SCAN+rVV10's, and it had no search of its own for other sites or paths.", "RPBE": "Converged in the same way at its own lattice constant (+3.2%), with a cutoff of 420 eV. Its points began at r²SCAN+rVV10's, and it had no search of its own for other sites or paths.", "search": "The learned potential PET-MAD-S v1.6.0 and then PET-OMat-S v1.0.0, corrected to this case's 59 r²SCAN+rVV10 points, proposed the structures. From 21 unlike places it found 4 sites and traced 7 paths between sites, and 1 exchange with one surface atom, of which DFT followed the lowest if it came within about 0.6 eV of the hops. Every energy here is DFT's, but which sites a saddle joins, and the stability of each point in other directions, rest on that corrected potential.", "left_out": "The energies have no zero-point or thermal part, and no spin–orbit coupling. The cell is neutral, and the surface has no defects but those named."}, "known_errors": ["Against 5 measured barriers along steps, r²SCAN+rVV10's median error is 35% (0.27 eV), and against 10 measured Ehrlich–Schwoebel barriers it is 0.15 eV (120% of their mean size), with 0.68 eV the worst. PBEsol's are 39% and 136%, and RPBE's 30% and 98%. Always guessing the median measured value would err by 18% and 0.05 eV (44%), so both miss our marks. It was noticed afterwards that one measured descent probably counts from a trap at the step's brink. Counted so, r²SCAN+rVV10's median error falls to 0.10 eV (85%), which still misses. Real steps have kinks, at which descent can be easier. On flat faces, mostly of metals, r²SCAN+rVV10's barriers have a median error of 26% against 87 measurements, which misses our mark of 20%.", "Against 26 measured adsorption energies of metal atoms, nearly all on metals, r²SCAN+rVV10's median error is 26% (0.53 eV; always guessing the measured median gives 15%), and it binds too strongly in 21. That misses our mark of 10%.", "A harder search from other starts, begun on another potential, was made for 7 random cases of this sort (1 slower one had not ended, and may do worse). It changed none of 27 barriers by over 0.03 eV, and 1 more had a value in only one of the searches. Rearranged structures are only met by chance, and it met one over 0.1 eV below the usual search's lowest in none of those cases.", "In 4 random cases at steps, one more layer with a finer k-mesh and more vacuum changed barriers by a mean of 0.02 eV (4% of their mean size) and at most 0.05 eV, and adsorption energies by a mean of 0.01 eV (1% or less of their mean size) and at most 0.01 eV. It changed one case's Ehrlich–Schwoebel barriers by more, from +0.09 to -0.06 eV by a hop, and from -0.07 to -0.16 by exchange. Wider terraces weren't tried. "], "meanings": "An adsorption energy is from the clean slab and the free atom, and is negative where the atom binds. The terrace's hop runs along the step, between the first and second rows behind the edge's own. A barrier for descending counts from the lowest site at the brink, or from the terrace's if the brink has none. An Ehrlich–Schwoebel barrier is the descent's saddle less that of the terrace's hop. In an exchange the adatom takes the place of an atom of the edge, and pushes it out to the step's foot. Exchange on the terrace and along the foot isn't covered, though on some (100) faces it is the terrace's easier move.", "doubts": ["Some of these results are doubtful; see the notes after them."], "energies_eV": {"barrier for hopping along the step's foot": {"r²SCAN+rVV10": 0.416, "PBEsol": 0.482, "RPBE": 0.405}, "barrier for descending by a hop": {"r²SCAN+rVV10": 1.13, "PBEsol": 1.426, "RPBE": 1.051}, "barrier for descending by exchange": {"r²SCAN+rVV10": 0.365, "PBEsol": 0.27, "RPBE": 0.292}, "energy at the step's foot, from the terrace": {"r²SCAN+rVV10": -0.766, "PBEsol": -0.815, "RPBE": -0.625}, "adsorption energy at the step's foot": {"r²SCAN+rVV10": -4.313, "PBEsol": -5.001, "RPBE": -3.65}, "adsorption energy in the rearranged structure": {"r²SCAN+rVV10": -5.026}}, "not_found": ["The barrier for hopping on the terrace isn't given in r²SCAN+rVV10, PBEsol and RPBE, as r²SCAN+rVV10's lowest route sinks into the terrace and pushes an atom aside, so its top is probably an exchange's. That route's top lies 0.57, 0.42 and 0.44 eV above the site.", "Nor is any Ehrlich–Schwoebel barrier given in r²SCAN+rVV10, PBEsol and RPBE, as those count from the terrace's saddle."], "agreement_between_methods": ["The barrier for hopping along the step's foot spans 0.077 eV among these 3 methods, or 18% of their mean size.", "The adsorption energy at the step's foot spans 1.351 eV among these 3 methods, or 31% of their mean size.", "Of descent by a hop and descent by exchange, descent by exchange is lower in r²SCAN+rVV10, PBEsol and RPBE.", "They agree on the sign of each energy that more than one of them gives."], "rates_per_second": {"about": "At 25, 100, 250 and 400 °C, for crossing one copy of that saddle from the site that its barrier counts from, by transition-state theory with no tunnelling or recrossing. Every method takes r²SCAN+rVV10's prefactors, which treat the adatom alone, on a held slab, as a quantum harmonic oscillator. The prefactors haven't been checked against measurements, and an error of 0.1 eV in a barrier changes a rate 49-fold at 25 °C and 5.6-fold at 400 °C.", "hopping along the step's foot": {"prefactor": "2.3e12, 2.3e12, 2.3e12, 2.3e12 (from vibrations of 2.3, 3.1 and 3.3 THz at the site, and 2.9 and 3.5 THz across the saddle)", "r²SCAN+rVV10": "2.1e5, 5.5e6, 2.2e8, 1.7e9", "PBEsol": "1.6e4, 7.1e5, 5.2e7, 5.6e8", "RPBE": "3.3e5, 7.7e6, 2.9e8, 2.1e9", "fastest_over_slowest": "20, 11, 5.5, 3.8"}, "descending by a hop": {"prefactor": "3.3e12, 3.3e12, 3.3e12, 3.3e12 (from vibrations of 2.4, 2.4 and 3.2 THz at the site, and 1.8 and 3.1 THz across the saddle)", "r²SCAN+rVV10": "2.6e-7, 1.8e-3, 4.3e1, 1.1e4", "PBEsol": "2.6e-12, 1.8e-7, 6.0e-2, 6.9e1", "RPBE": "5.7e-6, 2.1e-2, 2.5e2, 4.4e4", "fastest_over_slowest": "2.2e6, 1.2e5, 4.1e3, 6.4e2"}, "descending by exchange": {"prefactor": "2.3e12, 2.3e12, 2.3e12, 2.3e12 (assumed to be that for hopping along the step's foot, so these rates may be tenfold off or more)", "r²SCAN+rVV10": "1.5e6, 2.7e7, 6.9e8, 4.2e9", "PBEsol": "6.2e7, 5.1e8, 5.7e9, 2.2e10", "RPBE": "2.7e7, 2.6e8, 3.5e9, 1.5e10", "fastest_over_slowest": "40, 19, 8.2, 5.1"}}, "sites_and_saddles_in_r²SCAN+rVV10": {"terrace site": {"nearest_neighbours_A": "2 Cu at 2.49, 2 Cu at 2.50", "distance_beyond_the_edge's_row_A": -3.75, "height_over_the_edge's_row_A": 1.79, "most_displaced_atom_of_the_slab": "Cu, by 0.07 Å", "adatom's_Bader_charge_e": 0.26, "adatom's_Hirshfeld_moment_muB": 3.23, "cell's_moment_muB": 3.58, "change_in_the_work_function_eV": -0.29, "atoms_around_the_adatom_A": "W 0.00 0.00 0.00; Cu 1.30 -1.00 -1.87; Cu -1.30 -1.01 -1.87; Cu 1.29 1.54 -1.48; Cu -1.30 1.54 -1.48; Cu 0.00 0.55 -3.43"}, "saddle on the terrace, whose barrier isn't given": {"energy_over_the_terrace_site_eV": 0.567, "nearest_neighbours_A": "1 Cu at 2.36, 1 Cu at 2.39, 1 Cu at 2.47, 1 Cu at 2.56", "distance_beyond_the_edge's_row_A": -3.51, "height_over_the_edge's_row_A": 1.31, "most_displaced_atom_of_the_slab": "Cu, by 1.00 Å, with its neighbours 1 Cu at 2.30, 1 Cu at 2.38, 1 W at 2.39, 1 Cu at 2.45, 1 Cu at 2.50 Å", "adatom's_Bader_charge_e": 0.34, "adatom's_Hirshfeld_moment_muB": 2.66, "cell's_moment_muB": 3.07, "change_in_the_work_function_eV": -0.14, "adatom's_rough_share_of_the_motion_along_the_path": 0.33, "atoms_around_the_adatom_A": "W 0.00 0.00 0.00; Cu -0.88 -1.59 -1.51; Cu -0.86 2.12 -0.69; Cu 1.85 1.27 -1.03; Cu 1.73 -1.27 -1.39; Cu 0.47 0.26 -2.88; Cu -3.16 1.21 -1.05; Cu -1.97 0.25 -2.94; Cu -3.30 -1.26 -1.45; Cu 0.51 2.75 -2.62; Cu 0.51 -2.25 -3.39; Cu 1.71 3.70 -0.74"}, "site at the brink": {"energy_over_the_terrace_site_eV": 0.097, "nearest_neighbours_A": "2 Cu at 2.49, 2 Cu at 2.51", "distance_beyond_the_edge's_row_A": -1.24, "height_over_the_edge's_row_A": 1.78, "most_displaced_atom_of_the_slab": "Cu, by 0.07 Å", "adatom's_Bader_charge_e": 0.25, "adatom's_Hirshfeld_moment_muB": 3.32, "cell's_moment_muB": 3.81, "change_in_the_work_function_eV": -0.32, "atoms_around_the_adatom_A": "W 0.00 0.00 0.00; Cu -1.29 -1.02 -1.87; Cu 1.30 -1.01 -1.87; Cu -1.28 1.53 -1.52; Cu 1.28 1.53 -1.52; Cu 0.00 0.57 -3.42"}, "saddle of the descent by a hop": {"energy_over_the_terrace_site_eV": 1.227, "nearest_neighbours_A": "2 Cu at 2.46", "distance_beyond_the_edge's_row_A": 0.64, "height_over_the_edge's_row_A": 1.97, "most_displaced_atom_of_the_slab": "Cu, by 0.04 Å", "adatom's_Bader_charge_e": 0.23, "adatom's_Hirshfeld_moment_muB": 4.29, "cell's_moment_muB": 4.8, "change_in_the_work_function_eV": -0.42, "adatom's_rough_share_of_the_motion_along_the_path": 0.96, "atoms_around_the_adatom_A": "W 0.00 0.00 0.00; Cu 1.29 -0.33 -2.07; Cu -1.30 -0.33 -2.06; Cu 0.00 1.28 -3.42; Cu 1.26 -2.79 -2.36; Cu -1.26 -2.79 -2.36; Cu -0.01 -1.27 -3.93"}, "saddle of the descent by exchange": {"energy_over_the_terrace_site_eV": 0.462, "nearest_neighbours_A": "1 Cu at 2.38, 1 Cu at 2.40, 1 Cu at 2.49, 1 Cu at 2.56", "distance_beyond_the_edge's_row_A": -1.03, "height_over_the_edge's_row_A": 1.39, "most_displaced_atom_of_the_slab": "Cu, by 0.89 Å", "adatom's_Bader_charge_e": 0.33, "adatom's_Hirshfeld_moment_muB": 2.85, "cell's_moment_muB": 3.5, "change_in_the_work_function_eV": -0.15, "adatom's_rough_share_of_the_motion_along_the_path": 0.4, "atoms_around_the_adatom_A": "W 0.00 0.00 0.00; Cu -0.90 -1.53 -1.58; Cu -0.79 2.07 -0.92; Cu 1.77 1.33 -1.15; Cu 1.70 -1.23 -1.46; Cu 0.42 0.29 -2.95; Cu -3.19 1.28 -1.16; Cu -2.01 0.29 -3.02; Cu -3.33 -1.22 -1.52; Cu 0.53 2.82 -2.71; Cu 0.47 -2.21 -3.46"}, "site at the step's foot": {"energy_over_the_terrace_site_eV": -0.766, "nearest_neighbours_A": "1 Cu at 2.50, 1 Cu at 2.51, 2 Cu at 2.53, 1 Cu at 2.54", "distance_beyond_the_edge's_row_A": 2.52, "height_over_the_edge's_row_A": 0.09, "most_displaced_atom_of_the_slab": "Cu, by 0.08 Å", "adatom's_Bader_charge_e": 0.32, "adatom's_Hirshfeld_moment_muB": 2.88, "cell's_moment_muB": 3.34, "change_in_the_work_function_eV": -0.15, "atoms_around_the_adatom_A": "W 0.00 0.00 0.00; Cu -1.32 -0.91 -1.93; Cu 1.32 -0.91 -1.93; Cu 1.29 1.58 -1.50; Cu -1.28 1.59 -1.50; Cu 0.00 -2.49 -0.46; Cu -2.50 -2.45 -0.44; Cu 2.50 -2.45 -0.44; Cu 0.00 0.59 -3.49"}, "saddle along the step's foot": {"energy_over_the_terrace_site_eV": -0.349, "nearest_neighbours_A": "1 Cu at 2.40, 1 Cu at 2.49, 1 Cu at 2.60, 1 Cu at 2.61", "distance_beyond_the_edge's_row_A": 2.33, "height_over_the_edge's_row_A": 0.27, "most_displaced_atom_of_the_slab": "Cu, by 0.26 Å", "adatom's_Bader_charge_e": 0.31, "adatom's_Hirshfeld_moment_muB": 3.15, "cell's_moment_muB": 3.55, "change_in_the_work_function_eV": -0.15, "adatom's_rough_share_of_the_motion_along_the_path": 0.82, "atoms_around_the_adatom_A": "W 0.00 0.00 0.00; Cu 0.00 -0.74 -2.29; Cu 0.00 1.79 -1.72; Cu 1.24 -2.22 -0.58; Cu -1.24 -2.22 -0.58; Cu -2.50 -0.64 -1.97; Cu 2.49 -0.64 -1.98; Cu -2.48 1.81 -1.66; Cu 2.49 1.81 -1.65; Cu 1.28 0.82 -3.66; Cu -1.28 0.82 -3.67; Cu 0.00 -3.22 -2.50"}, "rearranged structure": {"energy_over_the_terrace_site_eV": -1.479, "nearest_neighbours_A": "1 Cu at 2.55, 2 Cu at 2.56, 1 Cu at 2.57, 1 Cu at 2.58, 2 Cu at 2.59, 1 Cu at 2.60", "distance_beyond_the_edge's_row_A": -4.97, "height_over_the_edge's_row_A": 0.21, "most_displaced_atom_of_the_slab": "Cu, by 2.54 Å, with its neighbours 1 Cu at 2.42, 1 Cu at 2.49, 1 Cu at 2.50, 2 Cu at 2.52, 1 Cu at 2.53, 2 Cu at 2.55, 1 W at 2.55 Å", "adatom's_Bader_charge_e": 0.46, "adatom's_Hirshfeld_moment_muB": 1.88, "cell's_moment_muB": 2.6, "change_in_the_work_function_eV": -0.04, "atoms_around_the_adatom_A": "W 0.00 0.00 0.00; Cu -0.04 -2.51 -0.46; Cu 2.56 0.00 -0.12; Cu -0.01 2.55 0.26; Cu -2.56 -0.01 -0.13; Cu 1.25 1.51 -1.68; Cu -1.27 1.52 -1.67; Cu 1.25 -0.98 -2.05; Cu -1.27 -0.98 -2.05; Cu 2.48 2.46 0.25; Cu -2.51 2.45 0.25; Cu 2.48 -2.45 -0.45; Cu -2.53 -2.46 -0.50; Cu -0.01 0.57 -3.63"}}, "clean_surface": {"work_function_eV": {"r²SCAN+rVV10": 4.56, "PBEsol": 4.6, "RPBE": 4.28}}, "free_atom": {"moment_muB": {"r²SCAN+rVV10": 6.0, "PBEsol": 6.0, "RPBE": 6.0}, "note": "Each is that method's lowest state, while the real atom has 4 unpaired electrons (by ASE's table)."}, "notes_on_the_results": {"doubts": ["The search met a structure in which the atom has gone beneath the surface, or displaced or reacted with its atoms, and which is 0.71 eV lower in r²SCAN+rVV10. So any barriers are those of a metastable adatom, and the barrier to that structure, which wasn't calculated, may be lower.", "The methods give the adatom unlike spins at its lowest site, with 2.9 μB in r²SCAN+rVV10, 1.8 μB in PBEsol and 2.6 μB in RPBE."]}, "run_times": ["r²SCAN+rVV10 relaxation of a bulk metal in the DFT code (1 atoms): 8 s on 8 vCPUs (AMD EPYC).", "r²SCAN+rVV10 relaxation of a clean slab (80 atoms): 394 s on 16 vCPUs (AMD EPYC).", "search for sites and paths on the learned potential PET-MAD-S v1.6.0 (81 atoms): 292 s on 8 vCPUs (Intel Xeon).", "r²SCAN+rVV10 single points that steer the search in the DFT code, 7 runs (81 atoms): 174 to 286 s each on 16 vCPUs (AMD EPYC, Intel Xeon, Intel Xeon 6975P-C).", "search for sites and paths on the learned potential PET-OMat-S v1.0.0, corrected to the DFT points so far, 5 runs (81 atoms): 139 to 238 s each on 8 vCPUs (AMD EPYC, Intel Xeon).", "r²SCAN+rVV10 points that settle a minimum, and its search for lower states, in the DFT code, 5 runs (81 atoms): 945 to 1,710 s each on 16 vCPUs (AMD EPYC 9755, Intel Xeon, Intel Xeon 6975P-C).", "r²SCAN+rVV10 points that settle a saddle, and its search for lower states, in the DFT code, 5 runs (81 atoms): 597 to 1,487 s each on 16 vCPUs (AMD EPYC, Intel Xeon).", "r²SCAN+rVV10 single point of a clean slab, with the search for lower states, in the DFT code (80 atoms): 399 s on 16 vCPUs (AMD EPYC).", "r²SCAN+rVV10 states of a free atom in the DFT code (1 atoms): 31 s on 8 vCPUs (AMD EPYC).", "r²SCAN+rVV10 single points for the adatom's vibrations in the DFT code, 4 runs (81 atoms): 550 to 1,302 s each on 16 vCPUs (AMD EPYC, Intel Xeon).", "PBEsol relaxation of a bulk metal in the DFT code (1 atoms): 7 s on 8 vCPUs (AMD EPYC).", "PBEsol relaxation of a clean slab, 2 runs (80 atoms): 33 to 232 s each on 16 vCPUs (AMD EPYC).", "PBEsol single point of a clean slab, with the search for lower states, in the DFT code (80 atoms): 256 s on 16 vCPUs (AMD EPYC).", "PBEsol states of a free atom in the DFT code (1 atoms): 13 s on 8 vCPUs (AMD EPYC).", "PBEsol points that settle a saddle, and its search for lower states, in the DFT code, 5 runs (81 atoms): 515 to 2,350 s each on 16 vCPUs (AMD EPYC, Intel Xeon, Intel Xeon 6975P-C).", "PBEsol points that settle a minimum, and its search for lower states, in the DFT code, 3 runs (81 atoms): 788 to 3,431 s each on 16 vCPUs (Intel Xeon, Intel Xeon Platinum 8488C).", "RPBE relaxation of a bulk metal in the DFT code (1 atoms): 6 s on 8 vCPUs (AMD EPYC).", "RPBE relaxation of a clean slab, 2 runs (80 atoms): 34 to 230 s each on 16 vCPUs (AMD EPYC).", "RPBE single point of a clean slab, with the search for lower states, in the DFT code (80 atoms): 323 s on 16 vCPUs (AMD EPYC).", "RPBE states of a free atom in the DFT code (1 atoms): 13 s on 8 vCPUs (AMD EPYC).", "RPBE points that settle a saddle, and its search for lower states, in the DFT code, 5 runs (81 atoms): 609 to 1,108 s each on 16 vCPUs (AMD EPYC, AMD EPYC 9755, Intel Xeon 6975P-C).", "RPBE points that settle a minimum, and its search for lower states, in the DFT code, 3 runs (81 atoms): 700 to 907 s each on 16 vCPUs (AMD EPYC, Intel Xeon 6975P-C)."]}